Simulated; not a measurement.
{"formula": "Ti2Te3", "space_group": "P-1", "property": "Bader charges", "method": {"name": "r²SCAN+rVV10, with Bader's analysis of the density", "program": "our DFT code", "known_error": "In our tests on over 100 crystals, our DFT code's and VASP's mean charges of an element differed by 0.01 e in the median, and by about 0.3 e at most, in perchlorates, where our DFT code's match a calculation with all the electrons."}, "notes": ["Sites are numbered by element in the order of the structure's list, and are given only where an element's atoms differ by 0.05 e or more.", "A Bader charge is not an oxidation state: in a salt it's usually smaller, and in an alloy it also counts how the atoms share the space.", "Our own script averages the atoms' charges, and gives any maximum of the density on a bond between two like atoms of a non-metal or metalloid to those atoms.", "Electrons between the atoms, as in an electride, count as an atom's unless the density has a maximum there.", "The values leave out spin–orbit coupling.", "The remaining notes are on the crystal's structure and ground state.", "r²SCAN+rVV10 can give a metal moments that are too large, or that the real one lacks, and can choose the wrong order."], "caution": "The crystal's structure or ground state is in some doubt; see the notes after the results.", "structure": {"cell": {"a": 7.557, "b": 7.87, "c": 9.263, "alpha": 90.57, "beta": 104.84, "gamma": 106.34}, "sites": [["Ti", "2i", 0.0106, 0.2435, 0.0154], ["Ti", "2i", 0.3329, 0.8389, 0.8419], ["Ti", "2i", 0.3349, 0.1122, 0.3382], ["Ti", "2i", 0.3546, 0.5572, 0.3553], ["Te", "2i", 0.0441, 0.5087, 0.802], ["Te", "2i", 0.0606, 0.0222, 0.7975], ["Te", "2i", 0.2558, 0.3111, 0.542], ["Te", "2i", 0.2769, 0.8165, 0.5256], ["Te", "2i", 0.3794, 0.8389, 0.1512], ["Te", "2i", 0.404, 0.3545, 0.1303]], "relaxed_in": "r²SCAN+rVV10", "starting_structure": "a calculated one from the Materials Project"}, "values": {"mean_charges_e": {"Ti": 1.4, "Te": -0.93}, "charges_of_unlike_sites_e": {"Ti1": 1.42, "Ti2": 1.36, "Ti3": 1.41, "Ti4": 1.4, "Te1": -0.9, "Te2": -0.94, "Te3": -0.85, "Te4": -0.91, "Te5": -1.02, "Te6": -0.97}, "mean_basin_volumes_Å3": {"Ti": 11.6, "Te": 34.7}}, "ground_state": {"method": "r²SCAN+rVV10", "program": "our DFT code", "energy_above_hull_meV_per_atom": 4, "magnetic_order": "antiferromagnetic", "kind_of_order_is_decided_in_this_method": false}, "notes_on_the_results": {"notes": ["The remaining notes are on the crystal's structure and ground state.", "The magnetic order is undecided, since the lowest states are too close to rank with confidence."]}, "run_times": {"this_property": ["Our DFT code, r²SCAN+rVV10 single point with Bader charges (40 atoms, 96 k-points, spin-polarised): 36 min on 16 vCPUs (AMD EPYC)."]}}